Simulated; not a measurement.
{"formula": "K2GeBr4", "space_group": "Fdd2", "property": "relaxed structure and formation energy", "method": {"name": "r²SCAN+rVV10", "program": "dft"}, "notes": ["A learned potential took the relaxation's first steps, and DFT finished it. No distortion of lower symmetry was looked for, except any that an order of spins or orbitals brings, so the crystal may be unstable against one.", "The hull is built from a list of measured and predicted phases of these elements, in the same method. Most of those were relaxed by a learned potential and then loosely by DFT, which in a few left the potential's cell as it was.", "A label such as Br1 counts that element's sites, in the structure's order.", "The formation energy is relative to bcc K, diamond Ge and solid Br₂.", "Our list of phases has no other structure of this formula, so none was compared.", "The gap of a halide in r²SCAN+rVV10 is typically 25 to 35% too narrow, by our tests."], "caution": "Some of these results are doubtful; see the notes after them.", "structure": {"cell": {"a": 14.421, "b": 12.462, "c": 10.461}, "sites": [["K", "16b", 0.0373, 0.193, 0], ["Ge", "8a", 0, 0, 0.3018], ["Br", "16b", 0.1053, 0.2004, 0.2942], ["Br", "16b", 0.1186, 0.4294, 0.9552]], "relaxed_in": "r²SCAN+rVV10", "before_relaxation": {"source": "a calculated one from the Alexandria database", "space_group": "Fdd2", "cell": {"a": 14.977, "b": 15.57, "c": 9.559}, "sites": [["K", "16b", 0.0207, 0.2407, 0], ["Ge", "8a", 0, 0, 0.2922], ["Br", "16b", 0.109, 0.1517, 0.2781], ["Br", "16b", 0.1089, 0.4324, 0.9699]]}}, "values": {"formation_energy_eV_per_atom": -1.363, "energy_above_hull_meV_per_atom": 41, "cohesive_energy_eV_per_atom": 3.05, "band_gap_eV": 3.58, "gap_is_direct": false, "least_direct_gap_eV": 3.62, "density_g_per_cm3": 3.32, "volume_Å3_per_atom": 33.57, "magnetic_order": "none", "dimensions_of_bonding": 3, "is_polar": true, "nearest_neighbours_Å": {"Ge–Br": 2.5, "K–Br": 3.21}, "neighbours": {"K": "7 Br at 3.21 to 3.61 Å", "Ge": "6 Br (2 at 2.50, 2 at 2.92 and 2 at 3.46 Å, the nearest two 100° apart)", "Br1": "2 Ge at 2.92 and 3.46 Å and 4 K at 3.21 to 3.43 Å", "Br2": "1 Ge at 2.50 Å and 3 K (1 at 3.21, 1 at 3.37 and 1 at 3.61 Å)"}, "lowest_mixture_of_other_formulas": [{"formula": "K3Ge2Br7", "space_group": "P2_1/c", "share_of_atoms": 0.857, "formation_energy_eV_per_atom": -1.308, "structure_is_by_analogy": true}, {"formula": "KBr", "space_group": "Fm-3m", "share_of_atoms": 0.143, "formation_energy_eV_per_atom": -1.979, "structure_is_from": "the Materials Project"}], "energy_above_that_mixture_meV_per_atom": 41}, "notes_on_the_results": {"notes": ["The crystal's relaxation moved far from the starting structure.", "Through its 6 Br, Ge shares corners with 4 Ge (Ge–Br–Ge 116°). That count leaves out K.", "No moments survive from a start with parallel spins.", "The band gap is indirect, from a point near k = (0, 0, 0.57) to a point near k = (0.73, 0, 0). The least direct gap lies at a point near k = (0.67, 0, 0). Here k is in the reciprocal axes of the conventional cell."], "on_the_method": {"known_error": "On compounds with a large volume per atom in our tests, it missed measured formation enthalpies by 0.06 eV per atom and volumes by 1.7% on average. Its competing phases and elements may have used any of our builds. Put on one zero, their energies agreed within 0.13 meV per atom in nine of ten, but about one magnetic run in fifty ended in another state."}}, "run_times": {"relaxation_and_ground_state": ["The learned potential PET-MAD, first guess at the structure, which DFT may not use (14 atoms): 14 s on 4 vCPUs (AMD EPYC).", "r²SCAN+rVV10 single point (14 atoms, 3×3×3 k-mesh, spin-polarised): 41 s on 4 vCPUs (Intel Xeon).", "r²SCAN+rVV10 single point (14 atoms, 105 k-points): 5 s on 16 vCPUs (AMD EPYC).", "r²SCAN+rVV10 relaxation, 2 runs (14 atoms, 3×3×3 k-mesh): 4 s (2 steps) and 14 s (13 steps) on 16 vCPUs (AMD EPYC).", "r²SCAN+rVV10 single point with band energies, 2 runs (14 atoms, 3×3×3 k-mesh): 5 s (bands at 24 k-points) and 15 s (bands at 51 k-points) on 16 vCPUs.", "Together these used 15 vCPU-minutes."]}}